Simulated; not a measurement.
{"formula": "Ca3Au8Sb", "space_group": "R3m", "property": "Bader charges", "method": {"name": "r²SCAN, with Bader's analysis of the density", "program": "our DFT code", "known_error": "In our tests on over 100 crystals, our DFT code's and VASP's mean charges of an element differed by 0.01 e in the median, and by about 0.3 e at most, in perchlorates, where our DFT code's match a calculation with all the electrons."}, "notes": ["Sites are numbered by element in the order of the structure's list, and are given only where an element's atoms differ by 0.05 e or more.", "A Bader charge is not an oxidation state: in a salt it's usually smaller, and in an alloy it also counts how the atoms share the space.", "Our own script averages the atoms' charges, and gives any maximum of the density on a bond between two like atoms of a non-metal or metalloid to those atoms.", "Electrons between the atoms, as in an electride, count as an atom's unless the density has a maximum there.", "The values leave out spin–orbit coupling."], "values": {"mean_charges_e": {"Ca": 1.45, "Au": -0.51, "Sb": -0.25}, "charges_of_unlike_sites_e": {"Au1": -0.43, "Au2": -0.56, "Au3": -0.54, "Au4": -0.49}, "mean_basin_volumes_Å3": {"Ca": 13.9, "Au": 22.9, "Sb": 28.5}}, "structure": {"cell": {"a": 5.6, "c": 27.998}, "sites": [["Ca", "3a", 0, 0, 0], ["Ca", "3a", 0, 0, 0.1297], ["Ca", "3a", 0, 0, 0.5161], ["Au", "3a", 0, 0, 0.32], ["Au", "3a", 0, 0, 0.8192], ["Au", "9b", 0.1648, 0.8352, 0.4057], ["Au", "9b", 0.1687, 0.8313, 0.9], ["Sb", "3a", 0, 0, 0.6364]], "relaxed_in": "r²SCAN", "starting_structure": "a calculated one from the Alexandria database"}, "ground_state": {"method": "r²SCAN", "program": "our DFT code", "energy_above_hull_meV_per_atom": 104, "magnetic_order": "none"}, "run_times": {"this_property": ["Our DFT code, r²SCAN single point with Bader charges (12 atoms, 392 k-points): 83 s on 4 vCPUs (Intel Xeon)."]}}